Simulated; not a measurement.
{"formula": "Ba2MnSe2F2", "space_group": "P-4m2", "property": "relaxed structure and formation energy", "method": {"name": "r²SCAN", "program": "dft", "known_error": "On compounds other than oxides and halides in our tests, it missed measured formation enthalpies by 0.06 eV per atom and volumes by 1.6% on average. Its competing phases and elements may have used one too. Put on one zero, their energies agreed within 0.13 meV per atom in nine of ten, but about one magnetic run in fifty ended in another state."}, "notes": ["A learned potential took the relaxation's first steps, and DFT finished it. No distortion of lower symmetry was looked for, except any that an order of spins or orbitals brings, so the crystal may be unstable against one.", "The hull is built from a list of measured and predicted phases of these elements, in the same method. Most of those were relaxed by a learned potential and then loosely by DFT, which in a few left the potential's cell as it was.", "In our tests the cohesive energies of 22 transition metals missed by 0.4 eV per atom on average, and a compound carries its elements' errors in proportion.", "A label such as F1 counts that element's sites, in the structure's order.", "Our list of phases has no other structure of this formula, so none was compared.", "Its gap is called direct or indirect in the zone of the magnetic cell, which is twice as large as the crystal's primitive cell and folds its bands.", "r²SCAN can choose the wrong magnetic order, or give one to a crystal that really has none."], "caution": "Some of these results are doubtful; see the notes after them.", "values": {"formation_energy_eV_per_atom": -2.75, "energy_above_hull_meV_per_atom": 7, "cohesive_energy_eV_per_atom": 4.77, "band_gap_eV": 2.41, "gap_is_direct": false, "least_direct_gap_eV": 2.47, "density_g_per_cm3": 5.17, "volume_Å3_per_atom": 24.1, "magnetic_order": "antiferromagnetic", "kind_of_order_is_decided_in_this_method": true, "net_moment_μB_per_formula_unit": 0.0, "dimensions_of_bonding": 3, "is_polar": false, "nearest_neighbours_Å": {"Mn–Se": 2.57, "Ba–F": 2.63}, "neighbours": {"Ba": "4 F at 2.63 Å and 4 Se at 3.43 Å [BaF₄Se₄ square antiprism]", "Mn": "4 Se at 2.57 Å [MnSe₄ tetrahedron]", "Se": "2 Mn at 2.57 Å (111° apart) and 4 Ba at 3.43 Å", "F1": "4 Ba at 2.63 Å", "F2": "4 Ba at 2.63 Å"}, "shortest_distances_of_other_pairs_Å": {"Ba–Mn": 3.78}, "lowest_mixture_of_other_formulas": [{"formula": "BaF2", "space_group": "Fm-3m", "share_of_atoms": 0.429, "formation_energy_eV_per_atom": -4.183, "structure_is_from": "the Materials Project"}, {"formula": "Ba2MnSe3", "space_group": "Pnma", "share_of_atoms": 0.429, "formation_energy_eV_per_atom": -1.937, "structure_is_from": "the Materials Project"}, {"formula": "MnSe", "space_group": "F-43m", "share_of_atoms": 0.143, "formation_energy_eV_per_atom": -0.94, "structure_is_from": "the Materials Project"}], "energy_above_that_mixture_meV_per_atom": 7}, "structure": {"cell": {"a": 4.242, "c": 9.375}, "sites": [["Ba", "2g", 0, 0.5, 0.3337], ["Mn", "1a", 0, 0, 0], ["Se", "2g", 0, 0.5, 0.8447], ["F", "1c", 0.5, 0.5, 0.5], ["F", "1d", 0, 0, 0.5]], "relaxed_in": "r²SCAN", "before_relaxation": {"source": "a calculated one from the Open Quantum Materials Database", "space_group": "P-4m2", "cell": {"a": 4.246, "c": 9.281}, "sites": [["Ba", "2g", 0, 0.5, 0.331], ["Mn", "1a", 0, 0, 0], ["Se", "2g", 0, 0.5, 0.847], ["F", "1c", 0.5, 0.5, 0.5], ["F", "1d", 0, 0, 0.5]]}}, "notes_on_the_results": {"notes": ["Through its 4 Se and 4 F, Ba shares faces with 4 Ba, edges with 4 Ba and 2 Mn, and corners with 4 Ba and 4 Mn. Through its 4 Se, Mn shares edges with 4 Ba, and corners with 8 Ba and 4 Mn (Mn–Se–Mn 111°).", "The formation energy is relative to bcc Ba, antiferromagnetic δ-Mn (lower in r²SCAN than its usual form), trigonal Se and F₂ molecules.", "The MnSe in the mixture lies 40 meV per atom below its usual form, which is in space group Fm-3m (COD 1541251).", "Without a U, the gap in r²SCAN of a compound with moments on an open d shell can be several times too narrow."]}, "run_times": {"relaxation_and_ground_state": ["The learned potential PET-OMat, first guess at the structure, which DFT may not use (7 atoms): 13 s on 4 vCPUs (AMD EPYC).", "r²SCAN single point, 9 runs (spin-polarised): from 13 s (7 atoms, 64 k-points, light settings) to 39 s (14 atoms, 147 k-points) on 4 vCPUs (AMD EPYC), summing to 2.9 min.", "r²SCAN relaxation (7 atoms, 64 k-points, spin-polarised, 5 steps): 23 s on 4 vCPUs (AMD EPYC).", "r²SCAN relaxation (14 atoms, 32 k-points, spin-polarised, 5 steps): 9 s on 16 vCPUs (AMD EPYC).", "r²SCAN single point with band energies, 3 runs (14 atoms, 147 k-points, spin-polarised): from 14 s (bands at 7 k-points) to 28 s (bands at 40 k-points) on 16 vCPUs (AMD EPYC), summing to 58 s.", "Together these used 32 vCPU-minutes."]}}